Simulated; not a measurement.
{"formula": "Nb6RhZn", "space_group": "I4/mmm", "property": "electric field gradients and quadrupole couplings", "method": {"name": "r²SCAN", "program": "dft", "known_error": "In our tests on 74 crystals, 83 quadrupole couplings of various elements lay typically 10% from the measured ones, and within 25% four times in five, though small ones can be far off."}, "notes": ["The gradients are for atoms at rest. Vzz is the tensor's principal value of largest size. A coupling is the size of eQVzz/h, for the isotope's tabulated quadrupole moment Q (Stone, IAEA, INDC(NDS)-0833, 2021). A site's number counts its element's sites in the structure's order."], "caution": "Some of these results are doubtful; see the notes after them.", "structure": {"cell": {"a": 4.688, "c": 12.403}, "sites": [["Nb", "4e", 0, 0, 0.2536], ["Nb", "8g", 0, 0.5, 0.1253], ["Rh", "2a", 0, 0, 0], ["Zn", "2b", 0, 0, 0.5]], "relaxed_in": "r²SCAN", "starting_structure": "a calculated one from the Alexandria database"}, "values": {"sites": {"Nb1": {"Vzz_1e21_V_per_m2": 5.17, "asymmetry": 0.0, "Vzz_axis": "along c (towards a neighbouring Zn)", "isotope": "93Nb", "quadrupole_coupling_size_MHz": 40.0, "highest_NQR_line_MHz": 6.67}, "Nb2": {"Vzz_1e21_V_per_m2": 4.29, "asymmetry": 0.53, "Vzz_axis": "along c (towards a neighbouring Nb)", "isotope": "93Nb", "quadrupole_coupling_size_MHz": 33.2, "highest_NQR_line_MHz": 5.4}, "Rh": {"Vzz_1e21_V_per_m2": -1.81, "asymmetry": 0.0}, "Zn": {"Vzz_1e21_V_per_m2": -5.06, "asymmetry": 0.0, "isotope": "67Zn", "quadrupole_coupling_size_MHz": 14.9, "highest_NQR_line_MHz": 4.48}}}, "ground_state": {"method": "r²SCAN", "program": "dft", "energy_above_hull_meV_per_atom": 97, "magnetic_order": "none"}, "notes_on_the_results": {"notes": ["By Löwdin's projections, Nb1's d orbitals hold 4.45 electrons, and dxy + dx²−y² − (dxz + dyz)/2 − dz² is +0.01, with z along the axis of Vzz; Nb2's d orbitals hold 4.35 electrons, and dxy + dx²−y² − (dxz + dyz)/2 − dz² is +0.05, with z along the axis of Vzz. These counts move charge from anions to cations, so they compare only between sites with like neighbours, and to about 0.03 electron. A positive imbalance makes Vzz more positive, but uneven p orbitals, which aren't counted, often outweigh it.", "At Rh and Zn, a coarser mesh of k-points may change the gradient by up to a quarter, or by 0.04 × 10²¹ V/m² where it is small."]}, "run_times": {"this_property": ["r²SCAN single point with electric field gradients (8 atoms, 3,087 k-points): 12 s on 16 vCPUs (AMD EPYC).", "r²SCAN single point with electric field gradients (8 atoms, 1,600 k-points): 46 s on 4 vCPUs (Intel Xeon).", "r²SCAN single point (8 atoms, 800 k-points): 21 s on 4 vCPUs (Intel Xeon).", "Together these used 7.7 vCPU-minutes."]}}